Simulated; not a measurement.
{"material": "Cu₂As on GaAs(110)", "family": "metallic compounds on III–V and II–VI semiconductors", "design": {"semiconductor": "GaAs", "face": "(110)", "contact": "Cu2As"}, "name": "Cu₂As on GaAs(110)", "semiconductor": "GaAs", "semiconductor_face": "(110)", "contact": "Cu2As", "contact_structure": "relaxed from COD 1527863", "contact_space_group": "P4/nmm", "spin": "none, so any magnetic order is left out", "terminating_element": null, "segregated_element": null, "method": "Periodic cells of alternating semiconductor and contact, each with two interfaces and its own orientation of the contact, which takes the strain. The learned potential PET-MAD chose each cell's endings and arrangement. Our DFT code then relaxed all but the semiconductor's middle in r²SCAN (PAW, 480 eV). A barrier joins r²SCAN's Fermi level to the bulk's HSE06 band edges through the electrostatic potential in that middle, with spin–orbit coupling in the valence edge. It and the interface energy are means of the cell's two interfaces. The interface energy is against the bulk semiconductor and the strained contact, whose strain energy is the learned potential's, at the chemical potentials given, which are in the middle of any range that is left free, and against the pure element for any added atoms. That with no reservoir has each cell at the potentials that favour it least, of those that the two crystals allow. A relaxation has settled once its forces are under 0.12 eV/Å and the next step promises under 0.03 eV, or once they are under 0.35 eV/Å and two steps have gained under 0.03 eV.", "check_against_measurements": {"summary": "This method failed its comparison with measurements on such contacts. Against 47 published barriers of cleanly laid contacts on III–V crystals, nearly all pure metals and two on an antimony-covered face, it was 0.30 eV off (root mean square), and 0.19 eV too low on average. The difference between two contacts on one crystal was 0.22 eV off, which is worse than the 0.17 eV of predicting none, though the difference between two semiconductors under one metal did beat that. These compounds, the ordered alloys and interface energies are unchecked. So these values are this method's, and aren't known to be a real contact's.", "properties": {}}, "notes": ["arsenic's chemical potential is against its layers as r²SCAN relaxed them, which lie much further apart than in grey arsenic", "every interface is clean and at 0 K; the search lets the outer 3 to 4 Å of each crystal mix, which for a reactive metal can take up most or all of the contact, as that may be only 11 Å thick", "the search is short and can miss the lowest arrangement, and the barriers have no image lowering or band bending", "the k-mesh is shifted to leave out the zone's centre, so states at a band's very edge aren't sampled; a negative barrier means that the Fermi level lies in the band, and its size is rough", "VASP supplied the band edges' small steps from the k-mesh to the true extrema, and the spin–orbit shift"], "electron_barrier_eV": 0.78, "hole_barrier_eV": 0.44, "hse06_band_gap_eV": 1.23, "interface_energy_J_per_m2": 0.57, "interface_energy_with_no_reservoir_J_per_m2": 0.57, "values_are": "means over the cells", "cells_without_a_result": 0, "barrier_standard_error_eV": 0.07, "barrier_standard_error_is": "from the 0.14 eV by which such a contact's cells usually scatter", "chemical_potentials_against_the_elements_eV": {"Ga": -0.92, "As": 0.01, "Cu": 0.01}, "cells": [{"contact_face": "(100)", "contact_strains_percent": [6.1, -3.4], "area_angstrom2": 45.5, "formula": "As42Cu28Ga28", "electron_barrier_eV": 0.77, "hole_barrier_eV": 0.46, "interface_energy_J_per_m2": 0.32, "k_mesh": [4, 4, 1], "largest_force_eV_per_angstrom": 0.105, "relaxation_settled": true, "thickest_mixed_layer_angstrom": 0.0, "contact_atoms": 42, "contact_atoms_over_3.6_angstrom_from_the_semiconductors": 31, "structure_from_the_learned_potential": {"lattice_angstrom": [[4.01, 5.671, 0.0], [-4.01, 5.671, 0.0], [2.016, 2.938, 41.819]], "species": ["As", "As", "Cu", "Cu", "Cu", "Cu", "Cu", "Cu", "As", "Cu", "Cu", "As", "As", "As", "Ga", "Ga", "Ga", "Ga", "As", "As", "As", "As", "Ga", "Ga", "Ga", "Ga", "As", "As", "Ga", "As", "Ga", "As", "Ga", "As", "Ga", "As", "Ga", "As", "Ga", "As", "Ga", "As", "Ga", "As", "Ga", "As", "Ga", "As", "Ga", "As", "Ga", "As", "Ga", "As", "Ga", "As", "As", "As", "Ga", "Ga", "Ga", "Ga", "As", "As", "Ga", "Ga", "As", "As", "Cu", "Cu", "As", "As", "Cu", "Cu", "Cu", "Cu", "Cu", "Cu", "As", "As", "As", "As", "Cu", "Cu", "Cu", "Cu", "As", "As", "Cu", "Cu", "Cu", "Cu", "As", "As", "Cu", "Cu", "Cu", "Cu"], "cartesian_positions_angstrom": [[2.09, 7.299, -18.269], [-1.956, 7.211, -18.146], [0.162, 5.686, -18.19], [-0.217, 11.116, -18.184], [0.056, 8.584, -17.954], [-1.998, 4.955, -17.262], [0.053, 1.894, -16.803], [2.034, 5.722, -16.374], [0.019, 4.305, -16.121], [-1.898, 8.654, -16.072], [1.924, 8.464, -16.012], [0.052, 10.012, -15.941], [-1.97, 7.202, -14.156], [1.972, 7.114, -14.072], [-0.048, 5.674, -14.013], [0.045, 11.484, -13.893], [-1.993, 8.497, -12.08], [2.005, 8.517, -12.03], [0.005, 4.241, -12.033], [0.006, 9.931, -12.006], [-1.996, 7.102, -10.044], [2.003, 7.085, -10.03], [-0.004, 5.667, -10.033], [0.01, 11.352, -10.013], [-2.0, 8.505, -8.032], [2.006, 8.505, -8.027], [0.003, 4.251, -8.019], [0.004, 9.925, -8.012], [0.0, 0.0, -6.015], [-2.005, 7.088, -6.015], [0.0, 5.671, -6.015], [2.005, 7.088, -6.015], [2.005, 2.835, -4.01], [0.0, 9.924, -4.01], [-2.005, 2.835, -4.01], [0.0, 4.253, -4.01], [-4.01, 5.671, -2.005], [-2.005, 7.088, -2.005], [0.0, 5.671, -2.005], [2.005, 7.088, -2.005], [2.005, 2.835, 0.0], [0.0, 9.924, 0.0], [-2.005, 2.835, 0.0], [0.0, 4.253, 0.0], [0.0, 0.0, 2.005], [-2.005, 7.088, 2.005], [0.0, 5.671, 2.005], [2.005, 7.088, 2.005], [-2.005, 8.506, 4.01], [0.0, 9.924, 4.01], [-2.005, 2.835, 4.01], [0.0, 4.253, 4.01], [0.0, 0.0, 6.015], [-2.005, 7.088, 6.015], [0.0, 5.671, 6.015], [2.005, 7.088, 6.015], [-0.002, 9.922, 8.024], [-0.002, 4.251, 8.022], [2.003, 8.504, 8.026], [-2.007, 8.504, 8.025], [-0.005, 5.69, 10.012], [-0.004, 11.355, 10.02], [2.003, 7.092, 10.032], [-2.01, 7.093, 10.03], [-2.004, 8.562, 11.996], [2.008, 8.558, 12.0], [0.0, 4.327, 12.072], [0.002, 9.989, 12.081], [-0.033, 11.348, 14.002], [-0.037, 5.702, 13.987], [-2.052, 7.129, 14.06], [1.963, 7.124, 14.065], [-0.084, 3.031, 14.261], [-0.081, 8.708, 14.298], [1.871, 2.948, 15.979], [1.883, 8.624, 15.978], [-0.158, 1.277, 16.1], [-0.185, 6.952, 16.124], [-0.088, 4.53, 16.174], [-0.071, 10.204, 16.228], [1.584, 7.036, 17.952], [-2.417, 7.042, 17.969], [-0.385, 8.544, 18.079], [-0.354, 2.866, 18.012], [1.898, 4.683, 17.744], [-2.087, 4.675, 17.788], [-0.371, 10.204, 19.939], [-0.433, 4.57, 19.796], [1.631, 3.141, 19.803], [1.685, 8.672, 19.792], [-0.069, 1.231, 19.995], [-0.015, 6.886, 20.054], [2.0, 7.081, 21.698], [-2.068, 7.083, 21.616], [-0.063, 8.524, 21.89], [-0.088, 2.997, 21.73], [2.113, 4.7, 22.026], [-2.258, 4.679, 21.644]]}, "structure_relaxed_in_r2scan": {"lattice_angstrom": [[4.01, 5.671, 0.0], [-4.01, 5.671, 0.0], [1.949, 2.945, 41.821]], "species": ["As", "As", "Cu", "Cu", "Cu", "Cu", "Cu", "Cu", "As", "Cu", "Cu", "As", "As", "As", "Ga", "Ga", "Ga", "Ga", "As", "As", "As", "As", "Ga", "Ga", "Ga", "Ga", "As", "As", "Ga", "As", "Ga", "As", "Ga", "As", "Ga", "As", "Ga", "As", "Ga", "As", "Ga", "As", "Ga", "As", "Ga", "As", "Ga", "As", "Ga", "As", "Ga", "As", "Ga", "As", "Ga", "As", "As", "As", "Ga", "Ga", "Ga", "Ga", "As", "As", "Ga", "Ga", "As", "As", "Cu", "Cu", "As", "As", "Cu", "Cu", "Cu", "Cu", "Cu", "Cu", "As", "As", "As", "As", "Cu", "Cu", "Cu", "Cu", "As", "As", "Cu", "Cu", "Cu", "Cu", "As", "As", "Cu", "Cu", "Cu", "Cu"], "cartesian_positions_angstrom": [[1.954, 7.15, -18.226], [-1.972, 7.12, -18.116], [0.162, 5.384, -18.212], [-0.116, 11.236, -18.182], [0.011, 8.618, -17.907], [-2.005, 4.913, -17.186], [-0.019, 2.776, -17.815], [1.994, 5.542, -16.474], [-0.016, 4.29, -15.966], [-1.979, 8.589, -16.084], [1.978, 8.435, -15.997], [0.003, 9.996, -15.955], [-1.994, 7.208, -14.127], [2.003, 7.1, -14.061], [-0.045, 5.77, -13.9], [0.055, 11.457, -13.896], [-2.001, 8.5, -12.057], [2.003, 8.502, -12.034], [-0.003, 4.245, -12.001], [0.005, 9.921, -12.001], [-2.001, 7.094, -10.034], [2.004, 7.078, -10.03], [-0.004, 5.662, -10.003], [0.007, 11.34, -10.004], [-2.003, 8.498, -8.023], [2.004, 8.494, -8.024], [-0.002, 4.244, -8.004], [0.003, 9.921, -8.008], [0.0, 0.0, -6.015], [-2.005, 7.088, -6.015], [0.0, 5.671, -6.015], [2.005, 7.088, -6.015], [2.005, 2.835, -4.01], [0.0, 9.924, -4.01], [-2.005, 2.835, -4.01], [0.0, 4.253, -4.01], [-4.01, 5.671, -2.005], [-2.005, 7.088, -2.005], [0.0, 5.671, -2.005], [2.005, 7.088, -2.005], [2.005, 2.835, 0.0], [0.0, 9.924, 0.0], [-2.005, 2.835, 0.0], [0.0, 4.253, 0.0], [0.0, 0.0, 2.005], [-2.005, 7.088, 2.005], [0.0, 5.671, 2.005], [2.005, 7.088, 2.005], [-2.005, 8.506, 4.01], [0.0, 9.924, 4.01], [-2.005, 2.835, 4.01], [0.0, 4.253, 4.01], [0.0, 0.0, 6.015], [-2.005, 7.088, 6.015], [0.0, 5.671, 6.015], [2.005, 7.088, 6.015], [0.001, 9.917, 8.012], [0.001, 4.249, 8.012], [2.008, 8.499, 8.02], [-2.004, 8.5, 8.019], [-0.0, 5.682, 9.996], [0.001, 11.342, 10.002], [2.009, 7.081, 10.024], [-2.007, 7.082, 10.022], [-2.004, 8.526, 12.003], [2.017, 8.525, 12.007], [0.005, 4.289, 12.017], [0.005, 9.944, 12.021], [0.011, 11.264, 13.951], [0.004, 5.619, 13.948], [-2.035, 7.059, 14.059], [1.982, 7.056, 14.065], [-0.026, 2.973, 14.256], [-0.019, 8.619, 14.283], [1.947, 2.876, 15.987], [1.944, 8.547, 15.993], [-0.14, 1.185, 16.047], [-0.153, 6.845, 16.081], [-0.041, 4.448, 16.16], [-0.044, 10.117, 16.177], [2.211, 6.964, 18.022], [-1.817, 6.958, 18.032], [0.214, 8.446, 18.034], [0.215, 2.781, 18.002], [1.982, 4.632, 17.716], [-2.02, 4.631, 17.713], [0.198, 10.162, 19.854], [0.21, 4.522, 19.792], [2.205, 3.052, 19.767], [2.22, 8.732, 19.769], [-0.039, 1.177, 20.002], [-0.052, 6.863, 20.056], [1.998, 6.996, 21.602], [-2.058, 7.026, 21.637], [-0.023, 8.536, 21.847], [-0.005, 2.946, 21.713], [2.06, 4.594, 21.793], [-2.117, 4.564, 21.826]]}}, {"contact_face": "(110)", "contact_strains_percent": [0.0, -3.4], "area_angstrom2": 91.0, "formula": "As93Cu65Ga56", "electron_barrier_eV": 0.78, "hole_barrier_eV": 0.44, "interface_energy_J_per_m2": 0.71, "k_mesh": [6, 2, 1], "largest_force_eV_per_angstrom": 0.046, "relaxation_settled": true, "thickest_mixed_layer_angstrom": 0.1, "contact_atoms": 101, "contact_atoms_over_3.6_angstrom_from_the_semiconductors": 79, "structure_from_the_learned_potential": {"lattice_angstrom": [[0.0, 5.671, 0.0], [-16.039, 0.0, 0.0], [1.878, 2.593, 44.629]], "species": ["Cu", "Cu", "Cu", "Cu", "Cu", "Cu", "As", "As", "As", "As", "As", "As", "Cu", "Cu", "Cu", "Cu", "Cu", "Cu", "As", "Cu", "Cu", "As", "Cu", "As", "Cu", "As", "As", "As", "As", "As", "Ga", "As", "Ga", "Ga", "Ga", "As", "As", "As", "As", "As", "As", "Ga", "Ga", "Ga", "Ga", "Ga", "Ga", "Ga", "Ga", "As", "As", "As", "As", "Ga", "As", "Ga", "As", "Ga", "As", "Ga", "As", "Ga", "As", "Ga", "As", "Ga", "As", "Ga", "As", "Ga", "As", "Ga", "As", "Ga", "As", "Ga", "As", "Ga", "As", "Ga", "As", "Ga", "As", "Ga", "As", "Ga", "As", "Ga", "As", "Ga", "As", "Ga", "As", "Ga", "As", "Ga", "As", "Ga", "As", "Ga", "As", "Ga", "As", "Ga", "As", "Ga", "As", "Ga", "As", "As", "As", "As", "As", "Ga", "Ga", "Ga", "Ga", "Ga", "Ga", "Ga", "Ga", "As", "As", "As", "As", "As", "As", "As", "Ga", "Ga", "As", "Ga", "Ga", "Ga", "Ga", "As", "Ga", "As", "As", "As", "Ga", "Cu", "Cu", "As", "As", "As", "As", "As", "Cu", "Cu", "Cu", "Cu", "Cu", "Cu", "As", "Cu", "Cu", "Cu", "Cu", "Cu", "As", "As", "As", "As", "As", "As", "Cu", "Cu", "Cu", "Cu", "Cu", "Cu", "Cu", "Cu", "Cu", "Cu", "Cu", "Cu", "As", "As", "As", "Cu", "Cu", "Cu", "As", "As", "As", "Cu", "Cu", "Cu", "Cu", "Cu", "Cu", "Cu", "Cu", "Cu", "As", "As", "As", "Cu", "Cu", "Cu", "As", "As", "As", "Cu", "Cu", "Cu", "Cu", "Cu", "Cu", "Cu", "Cu", "Cu"], "cartesian_positions_angstrom": [[-3.207, 1.822, -17.349], [-8.556, 1.861, -17.19], [-5.852, 5.424, -17.322], [-11.22, 5.252, -17.1], [-0.647, 5.281, -17.311], [-13.903, 1.919, -17.287], [-13.964, 5.234, -17.319], [-0.55, 1.985, -17.295], [-5.86, 2.112, -17.244], [-11.293, 1.972, -17.231], [-3.173, 5.104, -16.972], [-8.718, 5.136, -16.836], [-15.284, 3.643, -15.878], [-12.638, 3.612, -15.831], [-7.276, 3.548, -15.711], [-1.89, 3.428, -15.676], [-10.074, 3.404, -15.597], [-4.386, 2.851, -15.335], [-5.715, 5.318, -14.948], [-14.073, 5.557, -14.787], [-0.21, 1.657, -14.709], [-13.918, 2.19, -14.396], [-3.384, 5.055, -14.317], [-6.4, 1.902, -14.172], [-8.054, 5.609, -14.186], [-0.536, 5.024, -14.276], [-11.696, 5.32, -14.233], [-2.544, 1.664, -14.104], [-9.873, 1.481, -14.098], [-8.03, 4.321, -12.135], [-13.993, 2.946, -12.067], [-4.003, 4.308, -12.077], [-9.921, 2.772, -11.994], [-2.147, 2.755, -11.919], [-6.025, 2.925, -11.914], [-11.905, 4.263, -11.985], [-0.094, 4.163, -11.975], [-14.024, 1.437, -10.106], [-6.029, 1.389, -10.017], [-9.985, 1.421, -9.974], [-2.03, 1.374, -9.948], [-8.025, 5.624, -10.063], [-4.028, 5.644, -10.034], [-0.012, 5.702, -10.045], [-11.988, 5.732, -10.018], [-14.03, 2.825, -8.044], [-6.021, 2.817, -8.02], [-2.01, 2.856, -7.999], [-10.01, 2.858, -7.999], [-16.025, 4.259, -8.044], [-12.033, 4.26, -8.037], [-8.007, 4.256, -8.018], [-4.025, 4.245, -8.014], [-12.029, 0.0, -6.015], [-14.034, 1.418, -6.015], [-8.019, 0.0, -6.015], [-10.024, 1.418, -6.015], [-4.01, 0.0, -6.015], [-6.015, 1.418, -6.015], [0.0, 0.0, -6.015], [-2.005, 1.418, -6.015], [-10.024, 2.835, -4.01], [-12.029, 4.253, -4.01], [-6.015, 2.835, -4.01], [-8.019, 4.253, -4.01], [-2.005, 2.835, -4.01], [-4.01, 4.253, -4.01], [-14.034, 2.835, -4.01], [0.0, 4.253, -4.01], [-8.019, 0.0, -2.005], [-10.024, 1.418, -2.005], [-4.01, 0.0, -2.005], [-6.015, 1.418, -2.005], [0.0, 0.0, -2.005], [-2.005, 1.418, -2.005], [-12.029, 0.0, -2.005], [-14.034, 1.418, -2.005], [-6.015, 2.835, 0.0], [-8.019, 4.253, 0.0], [-2.005, 2.835, 0.0], [-4.01, 4.253, 0.0], [-14.034, 2.835, 0.0], [0.0, 4.253, 0.0], [-10.024, 2.835, 0.0], [-12.029, 4.253, 0.0], [-4.01, 0.0, 2.005], [-6.015, 1.418, 2.005], [0.0, 0.0, 2.005], [-2.005, 1.418, 2.005], [-12.029, 0.0, 2.005], [-14.034, 1.418, 2.005], [-8.019, 0.0, 2.005], [-10.024, 1.418, 2.005], [-2.005, 2.835, 4.01], [-4.01, 4.253, 4.01], [-14.034, 2.835, 4.01], [0.0, 4.253, 4.01], [-10.024, 2.835, 4.01], [-12.029, 4.253, 4.01], [-6.015, 2.835, 4.01], [-8.019, 4.253, 4.01], [0.0, 0.0, 6.015], [-2.005, 1.418, 6.015], [-12.029, 0.0, 6.015], [-14.034, 1.418, 6.015], [-8.019, 0.0, 6.015], [-10.024, 1.418, 6.015], [-4.01, 0.0, 6.015], [-6.015, 1.418, 6.015], [-12.03, 4.249, 8.006], [-0.015, 4.248, 8.013], [-8.011, 4.257, 8.024], [-4.013, 4.256, 8.04], [-10.019, 2.844, 8.005], [-14.04, 2.843, 8.01], [-2.016, 2.824, 8.036], [-6.013, 2.827, 8.037], [-12.034, 5.688, 9.989], [-16.035, 5.666, 10.01], [-8.031, 5.678, 10.03], [-4.014, 5.66, 10.066], [-10.03, 1.424, 9.993], [-14.038, 1.411, 9.995], [-2.008, 1.411, 10.07], [-6.019, 1.418, 10.074], [-15.977, 4.221, 11.993], [-12.058, 4.301, 11.993], [-8.074, 4.258, 12.038], [-10.092, 2.871, 11.968], [-13.983, 2.807, 12.0], [-4.013, 4.212, 12.088], [-1.956, 2.855, 12.076], [-6.071, 2.863, 12.077], [-15.823, 5.654, 13.941], [-8.205, 5.707, 14.009], [-1.905, 1.262, 13.982], [-4.018, 5.666, 14.042], [-10.152, 1.506, 13.992], [-6.093, 1.328, 14.029], [-13.951, 1.556, 14.102], [-12.078, 5.559, 14.134], [-10.696, 3.392, 15.396], [-13.14, 3.656, 15.632], [-15.349, 4.546, 16.12], [-8.874, 4.756, 16.222], [-1.444, 1.973, 16.304], [-4.058, 4.81, 16.331], [-6.269, 2.194, 16.332], [-14.936, 2.114, 16.352], [-9.716, 1.44, 16.52], [-11.502, 5.315, 16.593], [-6.5, 4.494, 16.682], [-3.848, 2.502, 16.82], [-1.683, 4.246, 16.808], [-12.028, 2.041, 17.074], [-13.707, 5.921, 17.57], [-0.161, 0.375, 17.81], [-7.762, 0.693, 17.758], [-5.239, 0.653, 17.898], [-2.712, 0.555, 17.904], [-9.333, 2.162, 18.923], [-14.836, 2.042, 19.035], [-11.955, 4.825, 18.998], [-6.631, 4.676, 19.262], [-1.458, 4.553, 19.361], [-3.962, 2.183, 19.4], [-1.29, 2.174, 19.389], [-4.038, 4.548, 19.383], [-6.739, 2.326, 19.408], [-9.368, 4.591, 18.966], [-14.407, 4.335, 19.454], [-11.99, 2.501, 19.429], [-10.622, 0.656, 20.444], [-15.99, 0.39, 20.56], [-5.372, 0.597, 20.666], [-13.361, 0.658, 20.462], [-2.699, 0.534, 20.727], [-8.097, 0.556, 20.495], [-11.998, 2.178, 21.934], [-1.274, 2.114, 22.005], [-6.802, 2.158, 21.992], [-14.758, 2.187, 21.906], [-4.036, 2.276, 22.006], [-9.363, 2.237, 22.05], [-14.621, 4.56, 21.976], [-4.089, 4.635, 22.111], [-9.39, 4.622, 21.865], [-12.022, 4.544, 21.627], [-1.396, 4.483, 22.024], [-6.716, 4.533, 21.92], [-13.325, 0.527, 23.254], [-2.718, 0.598, 23.39], [-8.064, 0.463, 23.349], [-16.017, 0.462, 23.317], [-5.422, 0.591, 23.383], [-10.7, 0.468, 23.266], [-14.739, 2.118, 24.653], [-4.079, 2.202, 24.769], [-9.335, 2.126, 24.696], [-1.275, 2.24, 24.659], [-6.768, 2.246, 24.715], [-12.015, 2.232, 24.625], [-1.403, 4.597, 24.674], [-6.69, 4.622, 24.77], [-12.007, 4.608, 24.67], [-14.636, 4.484, 24.677], [-4.057, 4.601, 24.807], [-9.385, 4.496, 24.794], [-16.07, 0.497, 26.033], [-5.463, 0.648, 26.205], [-10.697, 0.576, 26.06], [-2.616, 0.628, 26.089], [-8.036, 0.524, 26.144], [-13.377, 0.54, 26.011]]}, "structure_relaxed_in_r2scan": {"lattice_angstrom": [[0.0, 5.671, 0.0], [-16.039, 0.0, 0.0], [1.895, 2.604, 44.576]], "species": ["Cu", "Cu", "Cu", "Cu", "Cu", "Cu", "As", "As", "As", "As", "As", "As", "Cu", "Cu", "Cu", "Cu", "Cu", "Cu", "As", "Cu", "Cu", "As", "Cu", "As", "Cu", "As", "As", "As", "As", "As", "Ga", "As", "Ga", "Ga", "Ga", "As", "As", "As", "As", "As", "As", "Ga", "Ga", "Ga", "Ga", "Ga", "Ga", "Ga", "Ga", "As", "As", "As", "As", "Ga", "As", "Ga", "As", "Ga", "As", "Ga", "As", "Ga", "As", "Ga", "As", "Ga", "As", "Ga", "As", "Ga", "As", "Ga", "As", "Ga", "As", "Ga", "As", "Ga", "As", "Ga", "As", "Ga", "As", "Ga", "As", "Ga", "As", "Ga", "As", "Ga", "As", "Ga", "As", "Ga", "As", "Ga", "As", "Ga", "As", "Ga", "As", "Ga", "As", "Ga", "As", "Ga", "As", "Ga", "As", "As", "As", "As", "As", "Ga", "Ga", "Ga", "Ga", "Ga", "Ga", "Ga", "Ga", "As", "As", "As", "As", "As", "As", "As", "Ga", "Ga", "As", "Ga", "Ga", "Ga", "Ga", "As", "Ga", "As", "As", "As", "Ga", "Cu", "Cu", "As", "As", "As", "As", "As", "Cu", "Cu", "Cu", "Cu", "Cu", "Cu", "As", "Cu", "Cu", "Cu", "Cu", "Cu", "As", "As", "As", "As", "As", "As", "Cu", "Cu", "Cu", "Cu", "Cu", "Cu", "Cu", "Cu", "Cu", "Cu", "Cu", "Cu", "As", "As", "As", "Cu", "Cu", "Cu", "As", "As", "As", "Cu", "Cu", "Cu", "Cu", "Cu", "Cu", "Cu", "Cu", "Cu", "As", "As", "As", "Cu", "Cu", "Cu", "As", "As", "As", "Cu", "Cu", "Cu", "Cu", "Cu", "Cu", "Cu", "Cu", "Cu"], "cartesian_positions_angstrom": [[-3.221, 1.793, -17.382], [-8.562, 1.812, -17.253], [-5.916, 5.387, -17.302], [-11.218, 5.244, -17.078], [-0.684, 5.263, -17.254], [-13.916, 1.924, -17.283], [-13.973, 5.216, -17.264], [-0.53, 1.968, -17.295], [-5.839, 2.082, -17.222], [-11.318, 1.958, -17.223], [-3.215, 5.1, -16.944], [-8.716, 5.114, -16.842], [-15.298, 3.634, -15.832], [-12.636, 3.608, -15.795], [-7.316, 3.518, -15.693], [-1.898, 3.396, -15.706], [-10.046, 3.371, -15.623], [-4.362, 2.84, -15.328], [-5.723, 5.29, -14.924], [-14.114, 5.573, -14.777], [-0.162, 1.591, -14.744], [-13.9, 2.183, -14.37], [-3.371, 5.035, -14.292], [-6.36, 1.913, -14.17], [-8.026, 5.576, -14.115], [-0.625, 5.006, -14.27], [-11.69, 5.336, -14.267], [-2.508, 1.648, -14.111], [-9.837, 1.454, -14.112], [-8.028, 4.316, -12.083], [-14.004, 2.97, -12.058], [-3.997, 4.309, -12.054], [-9.938, 2.777, -12.022], [-2.126, 2.762, -11.927], [-6.017, 2.928, -11.911], [-11.913, 4.287, -12.006], [-0.103, 4.194, -11.96], [-14.025, 1.457, -10.098], [-6.023, 1.397, -10.013], [-9.988, 1.444, -9.977], [-2.034, 1.392, -9.946], [-8.026, 5.646, -10.043], [-4.024, 5.651, -10.025], [-0.012, 5.726, -10.036], [-11.99, 5.746, -10.028], [-14.028, 2.835, -8.04], [-6.022, 2.822, -8.017], [-2.008, 2.863, -7.997], [-10.015, 2.866, -7.996], [-16.024, 4.267, -8.043], [-12.035, 4.272, -8.044], [-8.009, 4.261, -8.014], [-4.026, 4.249, -8.012], [-12.029, 0.0, -6.015], [-14.034, 1.418, -6.015], [-8.019, 0.0, -6.015], [-10.024, 1.418, -6.015], [-4.01, 0.0, -6.015], [-6.015, 1.418, -6.015], [0.0, 0.0, -6.015], [-2.005, 1.418, -6.015], [-10.024, 2.835, -4.01], [-12.029, 4.253, -4.01], [-6.015, 2.835, -4.01], [-8.019, 4.253, -4.01], [-2.005, 2.835, -4.01], [-4.01, 4.253, -4.01], [-14.034, 2.835, -4.01], [0.0, 4.253, -4.01], [-8.019, 0.0, -2.005], [-10.024, 1.418, -2.005], [-4.01, 0.0, -2.005], [-6.015, 1.418, -2.005], [0.0, 0.0, -2.005], [-2.005, 1.418, -2.005], [-12.029, 0.0, -2.005], [-14.034, 1.418, -2.005], [-6.015, 2.835, 0.0], [-8.019, 4.253, 0.0], [-2.005, 2.835, 0.0], [-4.01, 4.253, 0.0], [-14.034, 2.835, 0.0], [0.0, 4.253, 0.0], [-10.024, 2.835, 0.0], [-12.029, 4.253, 0.0], [-4.01, 0.0, 2.005], [-6.015, 1.418, 2.005], [0.0, 0.0, 2.005], [-2.005, 1.418, 2.005], [-12.029, 0.0, 2.005], [-14.034, 1.418, 2.005], [-8.019, 0.0, 2.005], [-10.024, 1.418, 2.005], [-2.005, 2.835, 4.01], [-4.01, 4.253, 4.01], [-14.034, 2.835, 4.01], [0.0, 4.253, 4.01], [-10.024, 2.835, 4.01], [-12.029, 4.253, 4.01], [-6.015, 2.835, 4.01], [-8.019, 4.253, 4.01], [0.0, 0.0, 6.015], [-2.005, 1.418, 6.015], [-12.029, 0.0, 6.015], [-14.034, 1.418, 6.015], [-8.019, 0.0, 6.015], [-10.024, 1.418, 6.015], [-4.01, 0.0, 6.015], [-6.015, 1.418, 6.015], [-12.03, 4.248, 8.0], [-0.013, 4.251, 8.014], [-8.011, 4.257, 8.024], [-4.012, 4.26, 8.042], [-10.019, 2.842, 8.008], [-14.04, 2.842, 8.011], [-2.014, 2.827, 8.037], [-6.012, 2.829, 8.039], [-12.037, 5.68, 9.989], [-16.035, 5.672, 10.013], [-8.028, 5.683, 10.029], [-4.013, 5.663, 10.072], [-10.032, 1.422, 9.996], [-14.036, 1.414, 9.995], [-2.007, 1.415, 10.069], [-6.016, 1.422, 10.075], [-15.979, 4.223, 11.991], [-12.056, 4.304, 11.99], [-8.068, 4.264, 12.031], [-10.083, 2.871, 11.972], [-13.988, 2.808, 12.007], [-4.011, 4.217, 12.09], [-1.959, 2.859, 12.075], [-6.067, 2.871, 12.078], [-15.831, 5.644, 13.959], [-8.201, 5.703, 14.016], [-1.903, 1.266, 13.978], [-4.018, 5.673, 14.052], [-10.151, 1.51, 13.996], [-6.09, 1.339, 14.029], [-13.938, 1.547, 14.096], [-12.063, 5.551, 14.136], [-10.695, 3.381, 15.415], [-13.141, 3.635, 15.608], [-15.34, 4.526, 16.147], [-8.908, 4.77, 16.235], [-1.414, 1.977, 16.303], [-4.085, 4.803, 16.351], [-6.302, 2.188, 16.346], [-14.926, 2.107, 16.357], [-9.748, 1.428, 16.566], [-11.568, 5.312, 16.551], [-6.538, 4.483, 16.669], [-3.848, 2.518, 16.819], [-1.708, 4.236, 16.798], [-12.034, 2.056, 17.131], [-13.717, 5.924, 17.58], [-0.156, 0.365, 17.814], [-7.78, 0.666, 17.771], [-5.258, 0.646, 17.882], [-2.708, 0.565, 17.868], [-9.346, 2.145, 18.941], [-14.836, 2.052, 19.034], [-11.933, 4.809, 18.952], [-6.653, 4.658, 19.256], [-1.454, 4.555, 19.338], [-3.966, 2.182, 19.358], [-1.292, 2.162, 19.372], [-4.028, 4.559, 19.342], [-6.746, 2.306, 19.401], [-9.39, 4.57, 19.0], [-14.37, 4.324, 19.492], [-12.011, 2.503, 19.488], [-10.639, 0.639, 20.454], [-15.992, 0.39, 20.54], [-5.355, 0.588, 20.624], [-13.357, 0.653, 20.455], [-2.712, 0.545, 20.699], [-8.108, 0.535, 20.496], [-12.018, 2.182, 21.945], [-1.289, 2.123, 21.97], [-6.782, 2.156, 21.966], [-14.781, 2.175, 21.876], [-4.061, 2.257, 21.989], [-9.351, 2.221, 22.025], [-14.635, 4.565, 21.975], [-4.075, 4.623, 22.075], [-9.405, 4.614, 21.904], [-12.043, 4.542, 21.608], [-1.401, 4.502, 21.968], [-6.702, 4.546, 21.868], [-13.34, 0.533, 23.252], [-2.712, 0.596, 23.36], [-8.051, 0.469, 23.331], [-16.029, 0.464, 23.3], [-5.411, 0.582, 23.356], [-10.721, 0.488, 23.249], [-14.758, 2.129, 24.656], [-4.077, 2.179, 24.766], [-9.325, 2.141, 24.696], [-1.267, 2.231, 24.659], [-6.754, 2.225, 24.732], [-12.016, 2.235, 24.612], [-1.408, 4.596, 24.653], [-6.673, 4.607, 24.716], [-12.014, 4.614, 24.65], [-14.637, 4.509, 24.681], [-4.053, 4.599, 24.787], [-9.417, 4.527, 24.752], [-16.064, 0.497, 26.029], [-5.445, 0.601, 26.179], [-10.698, 0.601, 26.055], [-2.607, 0.626, 26.063], [-8.032, 0.514, 26.116], [-13.368, 0.573, 25.992]]}}, {"contact_face": "(001)", "contact_strains_percent": [6.1, 0.0], "area_angstrom2": 90.9, "formula": "As92Cu70Ga56", "electron_barrier_eV": 0.73, "hole_barrier_eV": 0.49, "interface_energy_J_per_m2": 0.58, "rough_electron_barriers_at_the_semiconductors_upper_and_lower_faces_from_the_field_in_its_middle_eV": [0.86, 0.61], "k_mesh": [4, 2, 1], "largest_force_eV_per_angstrom": 0.059, "relaxation_settled": true, "thickest_mixed_layer_angstrom": 0.0, "contact_atoms": 106, "contact_atoms_over_3.6_angstrom_from_the_semiconductors": 86, "structure_from_the_learned_potential": {"lattice_angstrom": [[8.019, 0.0, 0.0], [0.0, 11.341, 0.0], [3.905, 4.802, 45.436]], "species": ["Cu", "Cu", "Cu", "Cu", "Cu", "Cu", "Cu", "Cu", "Cu", "Cu", "Cu", "Cu", "Cu", "Cu", "As", "As", "Cu", "As", "As", "Cu", "Cu", "As", "As", "Cu", "As", "Ga", "Ga", "As", "As", "As", "Ga", "Ga", "As", "As", "Ga", "Ga", "Ga", "As", "As", "Ga", "As", "As", "As", "As", "Ga", "Ga", "Ga", "Ga", "Ga", "Ga", "Ga", "Ga", "As", "As", "As", "As", "Ga", "As", "Ga", "As", "Ga", "As", "Ga", "As", "Ga", "As", "Ga", "As", "Ga", "As", "Ga", "As", "Ga", "As", "Ga", "As", "Ga", "As", "Ga", "As", "Ga", "As", "Ga", "As", "Ga", "As", "Ga", "As", "Ga", "As", "Ga", "As", "Ga", "As", "Ga", "As", "Ga", "As", "Ga", "As", "Ga", "As", "Ga", "As", "Ga", "As", "Ga", "As", "Ga", "As", "Ga", "As", "As", "As", "As", "As", "Ga", "Ga", "Ga", "Ga", "Ga", "Ga", "As", "As", "Ga", "Ga", "As", "As", "As", "As", "As", "Ga", "Ga", "Ga", "As", "Ga", "Cu", "Cu", "Cu", "As", "As", "As", "As", "Cu", "As", "As", "Cu", "Cu", "Cu", "Cu", "Cu", "Cu", "Cu", "Cu", "Cu", "Cu", "Cu", "Cu", "As", "As", "As", "As", "As", "As", "Cu", "Cu", "Cu", "Cu", "Cu", "Cu", "Cu", "Cu", "Cu", "Cu", "Cu", "Cu", "As", "As", "As", "As", "As", "As", "Cu", "Cu", "Cu", "Cu", "Cu", "Cu", "Cu", "Cu", "Cu", "Cu", "Cu", "Cu", "As", "As", "As", "As", "As", "As", "Cu", "Cu", "Cu", "Cu", "Cu", "Cu", "Cu", "Cu", "Cu", "Cu", "Cu", "Cu", "As", "As", "As", "As", "As", "As"], "cartesian_positions_angstrom": [[3.718, 4.116, -18.363], [7.724, 4.344, -18.483], [2.087, 2.057, -18.296], [4.168, 0.247, -18.206], [8.25, 0.136, -18.346], [2.117, 9.786, -18.168], [5.926, 2.277, -18.207], [1.896, 5.872, -18.178], [6.157, 9.97, -18.056], [5.994, 6.21, -17.936], [8.177, 7.984, -17.646], [4.034, 8.0, -17.722], [3.989, 2.246, -16.701], [0.027, 2.276, -16.979], [3.863, 5.828, -16.697], [0.033, 5.82, -16.637], [2.09, 0.379, -16.514], [4.137, 10.081, -16.312], [8.078, 10.09, -16.329], [6.103, 8.52, -16.082], [2.101, 8.698, -15.98], [6.072, 2.886, -15.845], [1.946, 2.886, -15.791], [5.935, 5.249, -15.536], [2.013, 7.349, -14.05], [8.011, 11.177, -14.043], [4.066, 11.183, -14.045], [6.011, 7.328, -14.042], [6.044, 1.31, -13.991], [2.02, 1.238, -13.953], [0.032, 5.944, -14.017], [3.96, 5.916, -14.033], [0.02, 4.276, -12.167], [4.012, 4.272, -12.164], [6.029, 2.86, -12.062], [2.017, 2.848, -12.039], [2.01, 8.499, -11.943], [8.011, 9.887, -11.977], [4.02, 9.901, -11.971], [6.008, 8.485, -11.907], [6.021, 1.467, -10.034], [2.006, 1.446, -10.027], [2.011, 7.056, -9.992], [6.018, 7.024, -9.982], [0.017, 5.63, -10.074], [4.003, 5.627, -10.072], [8.015, 11.377, -10.029], [4.021, 11.385, -10.023], [2.008, 8.511, -8.013], [6.017, 8.504, -8.014], [6.018, 2.848, -8.008], [2.006, 2.842, -8.008], [0.005, 4.253, -8.034], [4.017, 9.936, -8.033], [8.018, 9.934, -8.034], [4.009, 4.25, -8.032], [0.0, 0.0, -6.015], [6.015, 7.088, -6.015], [0.0, 5.671, -6.015], [6.015, 1.418, -6.015], [4.01, 0.0, -6.015], [2.005, 7.088, -6.015], [4.01, 5.671, -6.015], [2.005, 1.418, -6.015], [2.005, 2.835, -4.01], [0.0, 9.924, -4.01], [2.005, 8.506, -4.01], [0.0, 4.253, -4.01], [6.015, 2.835, -4.01], [4.01, 9.924, -4.01], [6.015, 8.506, -4.01], [4.01, 4.253, -4.01], [4.01, 5.671, -2.005], [2.005, 1.418, -2.005], [4.01, 11.341, -2.005], [2.005, 7.088, -2.005], [8.019, 5.671, -2.005], [6.015, 1.418, -2.005], [8.019, 11.341, -2.005], [6.015, 7.088, -2.005], [6.015, 8.506, 0.0], [4.01, 4.253, 0.0], [6.015, 2.835, 0.0], [4.01, 9.924, 0.0], [2.005, 8.506, 0.0], [0.0, 4.253, 0.0], [2.005, 2.835, 0.0], [0.0, 9.924, 0.0], [0.0, 0.0, 2.005], [6.015, 7.088, 2.005], [0.0, 5.671, 2.005], [6.015, 1.418, 2.005], [4.01, 0.0, 2.005], [2.005, 7.088, 2.005], [4.01, 5.671, 2.005], [2.005, 1.418, 2.005], [2.005, 2.835, 4.01], [0.0, 9.924, 4.01], [2.005, 8.506, 4.01], [0.0, 4.253, 4.01], [6.015, 2.835, 4.01], [4.01, 9.924, 4.01], [6.015, 8.506, 4.01], [4.01, 4.253, 4.01], [4.01, 5.671, 6.015], [2.005, 1.418, 6.015], [4.01, 0.0, 6.015], [2.005, 7.088, 6.015], [0.0, 5.671, 6.015], [6.015, 1.418, 6.015], [0.0, 0.0, 6.015], [6.015, 7.088, 6.015], [3.999, 9.867, 7.973], [0.014, 9.873, 7.988], [8.013, 4.294, 8.028], [4.004, 4.299, 8.05], [6.009, 2.885, 7.988], [1.999, 2.876, 8.011], [6.016, 8.466, 8.067], [2.005, 8.442, 8.066], [3.978, 11.354, 9.889], [0.022, 11.352, 9.92], [6.012, 1.343, 9.864], [2.012, 1.446, 9.986], [8.004, 5.64, 10.102], [4.024, 5.655, 10.134], [6.01, 7.094, 10.154], [1.994, 7.063, 10.156], [3.963, 10.148, 11.951], [7.986, 4.103, 12.019], [7.977, 10.138, 11.989], [1.965, 8.773, 11.94], [5.967, 8.777, 11.971], [6.061, 2.59, 11.914], [4.103, 4.054, 12.048], [1.99, 2.734, 12.1], [7.417, 5.15, 14.021], [7.936, 11.338, 14.01], [3.888, 11.393, 13.927], [5.093, 5.144, 14.055], [5.898, 1.451, 14.19], [1.847, 1.519, 14.308], [1.648, 5.244, 14.738], [3.699, 6.975, 14.578], [1.934, 8.655, 14.481], [5.855, 8.536, 14.485], [5.79, 3.356, 15.702], [5.915, 10.722, 15.636], [2.024, 10.76, 15.682], [7.908, 8.965, 15.808], [3.913, 8.945, 16.029], [1.691, 3.206, 16.077], [3.848, 1.475, 15.858], [7.786, 1.533, 15.879], [5.906, 6.912, 16.221], [3.777, 4.92, 16.047], [1.792, 7.096, 16.326], [7.907, 5.28, 16.428], [7.817, 7.31, 17.73], [7.584, 3.226, 17.596], [7.903, 10.919, 17.386], [3.902, 6.915, 17.656], [3.69, 3.098, 17.63], [4.005, 10.861, 17.468], [2.053, 5.076, 17.781], [1.902, 1.129, 17.6], [1.738, 9.213, 17.682], [5.709, 4.924, 17.725], [5.795, 1.38, 17.534], [6.0, 9.115, 17.634], [7.925, 7.01, 20.063], [8.026, 3.156, 19.974], [7.87, 10.865, 19.834], [3.964, 7.146, 20.015], [4.039, 3.228, 19.988], [3.791, 10.771, 19.886], [1.67, 5.099, 20.109], [1.867, 1.325, 20.011], [1.913, 8.94, 20.071], [5.705, 5.177, 20.131], [5.914, 1.374, 19.986], [5.88, 8.981, 20.056], [1.898, 7.031, 21.649], [1.942, 3.17, 21.674], [1.789, 10.827, 21.661], [5.884, 7.109, 21.694], [5.948, 3.187, 21.676], [5.79, 10.882, 21.605], [7.685, 5.112, 21.672], [7.831, 1.302, 21.668], [7.89, 9.016, 21.631], [3.653, 5.148, 21.632], [3.823, 1.317, 21.625], [3.887, 8.984, 21.721], [7.894, 7.079, 23.189], [7.936, 3.217, 23.22], [7.756, 10.834, 23.309], [3.846, 7.048, 23.263], [3.904, 3.223, 23.23], [3.753, 10.844, 23.298], [1.631, 5.119, 23.355], [1.719, 1.304, 23.441], [1.863, 8.897, 23.344], [5.574, 5.145, 23.28], [5.69, 1.315, 23.427], [5.915, 9.042, 23.346], [7.972, 6.94, 25.584], [7.951, 3.076, 25.615], [8.062, 11.059, 25.719], [3.86, 7.001, 25.707], [3.972, 2.819, 25.62], [3.875, 11.362, 25.667], [2.083, 5.211, 25.72], [1.865, 1.504, 25.87], [1.58, 9.014, 25.692], [6.173, 5.011, 25.585], [6.037, 1.309, 25.835], [5.633, 8.753, 25.677]]}, "structure_relaxed_in_r2scan": {"lattice_angstrom": [[8.019, 0.0, 0.0], [0.0, 11.341, 0.0], [3.917, 4.783, 45.453]], "species": ["Cu", "Cu", "Cu", "Cu", "Cu", "Cu", "Cu", "Cu", "Cu", "Cu", "Cu", "Cu", "Cu", "Cu", "As", "As", "Cu", "As", "As", "Cu", "Cu", "As", "As", "Cu", "As", "Ga", "Ga", "As", "As", "As", "Ga", "Ga", "As", "As", "Ga", "Ga", "Ga", "As", "As", "Ga", "As", "As", "As", "As", "Ga", "Ga", "Ga", "Ga", "Ga", "Ga", "Ga", "Ga", "As", "As", "As", "As", "Ga", "As", "Ga", "As", "Ga", "As", "Ga", "As", "Ga", "As", "Ga", "As", "Ga", "As", "Ga", "As", "Ga", "As", "Ga", "As", "Ga", "As", "Ga", "As", "Ga", "As", "Ga", "As", "Ga", "As", "Ga", "As", "Ga", "As", "Ga", "As", "Ga", "As", "Ga", "As", "Ga", "As", "Ga", "As", "Ga", "As", "Ga", "As", "Ga", "As", "Ga", "As", "Ga", "As", "Ga", "As", "As", "As", "As", "As", "Ga", "Ga", "Ga", "Ga", "Ga", "Ga", "As", "As", "Ga", "Ga", "As", "As", "As", "As", "As", "Ga", "Ga", "Ga", "As", "Ga", "Cu", "Cu", "Cu", "As", "As", "As", "As", "Cu", "As", "As", "Cu", "Cu", "Cu", "Cu", "Cu", "Cu", "Cu", "Cu", "Cu", "Cu", "Cu", "Cu", "As", "As", "As", "As", "As", "As", "Cu", "Cu", "Cu", "Cu", "Cu", "Cu", "Cu", "Cu", "Cu", "Cu", "Cu", "Cu", "As", "As", "As", "As", "As", "As", "Cu", "Cu", "Cu", "Cu", "Cu", "Cu", "Cu", "Cu", "Cu", "Cu", "Cu", "Cu", "As", "As", "As", "As", "As", "As", "Cu", "Cu", "Cu", "Cu", "Cu", "Cu", "Cu", "Cu", "Cu", "Cu", "Cu", "Cu", "As", "As", "As", "As", "As", "As"], "cartesian_positions_angstrom": [[3.731, 4.116, -18.334], [7.717, 4.346, -18.472], [2.098, 2.08, -18.296], [4.14, 0.264, -18.184], [8.229, 0.156, -18.319], [2.11, 9.796, -18.148], [5.927, 2.28, -18.197], [1.886, 5.85, -18.176], [6.143, 9.979, -18.068], [6.002, 6.246, -17.931], [8.219, 7.989, -17.651], [4.014, 8.009, -17.728], [3.992, 2.232, -16.683], [0.032, 2.286, -16.99], [3.864, 5.84, -16.707], [0.022, 5.827, -16.64], [2.073, 0.392, -16.536], [4.164, 10.075, -16.326], [8.057, 10.083, -16.344], [6.113, 8.501, -16.092], [2.107, 8.795, -15.921], [6.081, 2.879, -15.837], [1.949, 2.877, -15.78], [5.924, 5.229, -15.536], [2.022, 7.367, -14.051], [8.0, 11.158, -14.06], [4.063, 11.165, -14.06], [6.017, 7.346, -14.043], [6.037, 1.298, -13.987], [2.013, 1.217, -13.951], [0.035, 5.958, -14.036], [3.97, 5.926, -14.046], [0.023, 4.283, -12.178], [4.011, 4.276, -12.168], [6.03, 2.862, -12.072], [2.017, 2.844, -12.05], [2.012, 8.506, -11.937], [8.011, 9.89, -11.97], [4.023, 9.904, -11.965], [6.01, 8.49, -11.9], [6.022, 1.47, -10.036], [2.008, 1.447, -10.026], [2.012, 7.051, -9.993], [6.019, 7.022, -9.98], [0.017, 5.625, -10.076], [4.005, 5.622, -10.071], [8.015, 11.381, -10.026], [4.024, 11.388, -10.02], [2.008, 8.504, -8.014], [6.017, 8.5, -8.015], [6.019, 2.846, -8.008], [2.006, 2.841, -8.007], [0.005, 4.252, -8.032], [4.015, 9.931, -8.033], [8.02, 9.93, -8.034], [4.01, 4.248, -8.029], [0.0, 0.0, -6.015], [6.015, 7.088, -6.015], [0.0, 5.671, -6.015], [6.015, 1.418, -6.015], [4.01, 0.0, -6.015], [2.005, 7.088, -6.015], [4.01, 5.671, -6.015], [2.005, 1.418, -6.015], [2.005, 2.835, -4.01], [0.0, 9.924, -4.01], [2.005, 8.506, -4.01], [0.0, 4.253, -4.01], [6.015, 2.835, -4.01], [4.01, 9.924, -4.01], [6.015, 8.506, -4.01], [4.01, 4.253, -4.01], [4.01, 5.671, -2.005], [2.005, 1.418, -2.005], [4.01, 11.341, -2.005], [2.005, 7.088, -2.005], [8.019, 5.671, -2.005], [6.015, 1.418, -2.005], [8.019, 11.341, -2.005], [6.015, 7.088, -2.005], [6.015, 8.506, 0.0], [4.01, 4.253, 0.0], [6.015, 2.835, 0.0], [4.01, 9.924, 0.0], [2.005, 8.506, 0.0], [0.0, 4.253, 0.0], [2.005, 2.835, 0.0], [0.0, 9.924, 0.0], [0.0, 0.0, 2.005], [6.015, 7.088, 2.005], [0.0, 5.671, 2.005], [6.015, 1.418, 2.005], [4.01, 0.0, 2.005], [2.005, 7.088, 2.005], [4.01, 5.671, 2.005], [2.005, 1.418, 2.005], [2.005, 2.835, 4.01], [0.0, 9.924, 4.01], [2.005, 8.506, 4.01], [0.0, 4.253, 4.01], [6.015, 2.835, 4.01], [4.01, 9.924, 4.01], [6.015, 8.506, 4.01], [4.01, 4.253, 4.01], [4.01, 5.671, 6.015], [2.005, 1.418, 6.015], [4.01, 0.0, 6.015], [2.005, 7.088, 6.015], [0.0, 5.671, 6.015], [6.015, 1.418, 6.015], [0.0, 0.0, 6.015], [6.015, 7.088, 6.015], [3.996, 9.873, 7.973], [0.015, 9.872, 7.987], [8.013, 4.296, 8.025], [4.003, 4.297, 8.048], [6.01, 2.889, 7.989], [1.996, 2.883, 8.009], [6.012, 8.47, 8.062], [2.006, 8.442, 8.063], [3.973, 11.367, 9.883], [0.02, 11.357, 9.914], [6.012, 1.35, 9.871], [2.002, 1.455, 9.988], [8.001, 5.644, 10.091], [4.026, 5.658, 10.124], [6.01, 7.101, 10.144], [1.995, 7.067, 10.15], [3.958, 10.154, 11.942], [7.98, 4.118, 12.0], [7.967, 10.14, 11.991], [1.962, 8.781, 11.933], [5.956, 8.773, 11.973], [6.066, 2.591, 11.934], [4.091, 4.042, 12.022], [1.975, 2.736, 12.11], [7.394, 5.234, 13.979], [7.934, 11.364, 13.993], [3.901, 11.438, 13.891], [5.077, 5.127, 14.036], [5.91, 1.466, 14.212], [1.864, 1.522, 14.309], [1.657, 5.232, 14.677], [3.691, 6.979, 14.57], [1.908, 8.65, 14.467], [5.857, 8.496, 14.479], [5.839, 3.386, 15.712], [5.907, 10.711, 15.643], [2.017, 10.765, 15.668], [7.906, 8.959, 15.818], [3.903, 8.966, 15.996], [1.747, 3.225, 16.059], [3.852, 1.455, 15.866], [7.811, 1.539, 15.878], [5.919, 6.852, 16.185], [3.8, 4.942, 16.051], [1.791, 7.087, 16.3], [7.928, 5.244, 16.378], [7.817, 7.269, 17.722], [7.644, 3.225, 17.591], [7.864, 10.908, 17.386], [3.914, 6.934, 17.645], [3.761, 3.113, 17.622], [3.953, 10.85, 17.477], [2.053, 5.077, 17.77], [1.877, 1.132, 17.588], [1.735, 9.204, 17.667], [5.73, 4.901, 17.722], [5.809, 1.359, 17.527], [5.967, 9.061, 17.619], [7.901, 7.031, 20.065], [7.985, 3.153, 19.994], [7.86, 10.853, 19.832], [3.948, 7.164, 20.009], [4.018, 3.203, 19.99], [3.805, 10.791, 19.9], [1.664, 5.101, 20.102], [1.859, 1.345, 19.998], [1.925, 8.919, 20.048], [5.716, 5.186, 20.111], [5.89, 1.379, 19.99], [5.906, 8.969, 20.054], [1.885, 7.038, 21.661], [1.937, 3.164, 21.669], [1.798, 10.832, 21.624], [5.87, 7.106, 21.7], [5.928, 3.183, 21.671], [5.807, 10.892, 21.609], [7.679, 5.132, 21.687], [7.831, 1.289, 21.695], [7.909, 9.011, 21.646], [3.659, 5.158, 21.618], [3.814, 1.32, 21.678], [3.902, 8.982, 21.723], [7.886, 7.077, 23.219], [7.931, 3.237, 23.231], [7.768, 10.81, 23.345], [3.834, 7.043, 23.286], [3.893, 3.254, 23.263], [3.749, 10.818, 23.33], [1.636, 5.104, 23.35], [1.722, 1.283, 23.433], [1.88, 8.951, 23.336], [5.562, 5.14, 23.276], [5.7, 1.332, 23.448], [5.917, 9.06, 23.342], [7.983, 6.931, 25.601], [7.939, 3.03, 25.623], [8.103, 11.046, 25.742], [3.886, 6.975, 25.728], [4.004, 2.795, 25.632], [3.875, 11.356, 25.691], [2.072, 5.222, 25.723], [1.884, 1.491, 25.851], [1.587, 8.994, 25.693], [6.165, 5.004, 25.592], [6.05, 1.279, 25.854], [5.653, 8.746, 25.675]]}}, {"contact_face": "(001)", "contact_strains_percent": [6.1, 0.0], "area_angstrom2": 91.0, "formula": "As80Cu49Ga52", "electron_barrier_eV": 0.85, "hole_barrier_eV": 0.37, "interface_energy_J_per_m2": 0.69, "rough_electron_barriers_at_the_semiconductors_upper_and_lower_faces_from_the_field_in_its_middle_eV": [0.94, 0.76], "k_mesh": [6, 2, 1], "largest_force_eV_per_angstrom": 0.077, "relaxation_settled": true, "thickest_mixed_layer_angstrom": 0.0, "contact_atoms": 77, "contact_atoms_over_3.6_angstrom_from_the_semiconductors": 58, "structure_from_the_learned_potential": {"lattice_angstrom": [[0.0, 5.671, 0.0], [-16.039, 0.0, 0.0], [0.673, 2.764, 39.206]], "species": ["As", "As", "As", "As", "As", "As", "Cu", "Cu", "Cu", "Cu", "Cu", "Cu", "Cu", "Cu", "Cu", "Cu", "Cu", "Cu", "As", "As", "As", "As", "Cu", "As", "As", "Cu", "Cu", "Ga", "As", "As", "Ga", "Ga", "Ga", "As", "As", "As", "As", "Ga", "As", "Ga", "As", "Ga", "Ga", "Ga", "Ga", "Ga", "Ga", "As", "As", "As", "As", "Ga", "As", "Ga", "As", "Ga", "As", "Ga", "As", "Ga", "As", "Ga", "As", "Ga", "As", "Ga", "As", "Ga", "As", "Ga", "As", "Ga", "As", "Ga", "As", "Ga", "As", "Ga", "As", "Ga", "As", "Ga", "As", "Ga", "As", "Ga", "As", "Ga", "As", "Ga", "As", "Ga", "As", "Ga", "As", "Ga", "As", "Ga", "As", "Ga", "As", "Ga", "As", "Ga", "As", "Ga", "As", "As", "As", "As", "As", "Ga", "Ga", "Ga", "Ga", "Ga", "Ga", "As", "Ga", "Ga", "As", "As", "As", "Ga", "Ga", "As", "Ga", "Ga", "As", "As", "As", "Cu", "As", "As", "As", "As", "Cu", "Cu", "Cu", "Cu", "Cu", "As", "Cu", "Cu", "Cu", "As", "As", "Cu", "As", "As", "As", "Cu", "Cu", "Cu", "Cu", "Cu", "Cu", "Cu", "Cu", "Cu", "Cu", "Cu", "Cu", "As", "As", "As", "As", "As", "As", "Cu", "Cu", "Cu", "Cu", "Cu", "Cu", "Cu", "Cu", "Cu", "Cu", "Cu", "Cu"], "cartesian_positions_angstrom": [[-6.008, 4.927, -17.413], [-11.248, 4.858, -17.363], [-0.818, 4.84, -17.532], [-8.666, 2.047, -17.373], [-3.384, 2.011, -17.408], [-14.01, 2.148, -17.434], [-12.696, 0.632, -16.002], [-15.381, 0.558, -16.176], [-7.35, 3.484, -15.846], [-1.911, 0.787, -15.938], [-4.661, 3.48, -15.863], [-10.086, 0.804, -15.857], [-12.675, 3.521, -15.668], [-7.36, 0.625, -15.731], [-4.658, 0.604, -15.733], [-15.423, 3.535, -15.841], [-1.98, 3.372, -15.817], [-10.032, 3.378, -15.686], [-5.997, 2.066, -14.42], [-14.125, 5.067, -14.412], [-8.694, 4.896, -14.344], [-3.288, 4.877, -14.381], [-14.114, 1.904, -14.206], [-11.417, 1.979, -14.128], [-0.653, 1.994, -14.192], [-11.236, 5.15, -14.092], [-0.74, 5.139, -14.16], [-6.005, 2.818, -12.121], [-3.873, 4.106, -12.08], [-8.142, 4.098, -12.055], [-14.036, 2.971, -11.977], [-1.756, 2.795, -11.957], [-10.287, 2.826, -11.898], [-16.025, 4.429, -11.978], [-12.059, 4.441, -11.959], [-6.006, 1.362, -10.13], [-1.982, 1.387, -9.997], [-3.963, 5.635, -10.111], [-14.033, 1.485, -10.0], [-8.049, 5.639, -10.101], [-10.04, 1.379, -9.978], [-12.067, 5.717, -9.926], [-15.999, 5.719, -9.944], [-6.01, 2.791, -8.068], [-2.017, 2.846, -8.016], [-10.008, 2.849, -8.009], [-14.036, 2.856, -7.988], [-4.025, 4.251, -8.06], [-7.997, 4.25, -8.056], [-12.028, 4.246, -7.983], [-0.001, 4.251, -7.993], [-12.029, 0.0, -6.015], [-14.034, 1.418, -6.015], [-8.019, 0.0, -6.015], [-10.024, 1.418, -6.015], [-4.01, 0.0, -6.015], [-6.015, 1.418, -6.015], [0.0, 0.0, -6.015], [-2.005, 1.418, -6.015], [-10.024, 2.835, -4.01], [-12.029, 4.253, -4.01], [-6.015, 2.835, -4.01], [-8.019, 4.253, -4.01], [-2.005, 2.835, -4.01], [-4.01, 4.253, -4.01], [-14.034, 2.835, -4.01], [0.0, 4.253, -4.01], [-8.019, 0.0, -2.005], [-10.024, 1.418, -2.005], [-4.01, 0.0, -2.005], [-6.015, 1.418, -2.005], [0.0, 0.0, -2.005], [-2.005, 1.418, -2.005], [-12.029, 0.0, -2.005], [-14.034, 1.418, -2.005], [-6.015, 2.835, 0.0], [-8.019, 4.253, 0.0], [-2.005, 2.835, 0.0], [-4.01, 4.253, 0.0], [-14.034, 2.835, 0.0], [0.0, 4.253, 0.0], [-10.024, 2.835, 0.0], [-12.029, 4.253, 0.0], [-4.01, 0.0, 2.005], [-6.015, 1.418, 2.005], [0.0, 0.0, 2.005], [-2.005, 1.418, 2.005], [-12.029, 0.0, 2.005], [-14.034, 1.418, 2.005], [-8.019, 0.0, 2.005], [-10.024, 1.418, 2.005], [-2.005, 2.835, 4.01], [-4.01, 4.253, 4.01], [-14.034, 2.835, 4.01], [0.0, 4.253, 4.01], [-10.024, 2.835, 4.01], [-12.029, 4.253, 4.01], [-6.015, 2.835, 4.01], [-8.019, 4.253, 4.01], [0.0, 0.0, 6.015], [-2.005, 1.418, 6.015], [-12.029, 0.0, 6.015], [-14.034, 1.418, 6.015], [-8.019, 0.0, 6.015], [-10.024, 1.418, 6.015], [-4.01, 0.0, 6.015], [-6.015, 1.418, 6.015], [-4.024, 4.256, 8.029], [-16.034, 4.265, 8.027], [-12.028, 4.258, 8.025], [-8.02, 4.256, 8.032], [-2.009, 2.865, 7.992], [-14.026, 2.842, 8.01], [-6.028, 2.824, 8.033], [-10.023, 2.832, 8.032], [-16.032, 5.714, 10.025], [-4.026, 5.658, 10.056], [-2.021, 1.415, 9.962], [-12.022, 5.654, 10.057], [-8.032, 5.631, 10.082], [-14.024, 1.443, 10.011], [-10.027, 1.395, 10.028], [-6.021, 1.401, 10.044], [-2.033, 2.872, 11.891], [-14.014, 2.963, 11.952], [-16.049, 4.349, 12.077], [-6.005, 2.865, 12.029], [-10.087, 2.799, 12.042], [-4.019, 4.338, 12.135], [-8.057, 4.199, 12.103], [-12.01, 4.32, 12.113], [-15.963, 0.36, 13.764], [-13.884, 1.435, 13.822], [-6.148, 1.233, 13.918], [-2.026, 1.521, 13.944], [-10.049, 1.121, 13.922], [-8.072, 5.514, 14.03], [-4.036, 5.843, 14.038], [-1.911, 4.657, 13.771], [-12.086, 5.572, 14.124], [-6.984, 3.306, 14.888], [-15.701, 2.005, 15.562], [-3.096, 2.074, 15.96], [-13.111, 2.196, 15.964], [-10.675, 4.659, 16.115], [-13.29, 4.705, 16.057], [-10.665, 2.089, 16.098], [-0.259, 4.432, 15.904], [-2.743, 4.603, 16.061], [-5.531, 1.926, 16.29], [-8.172, 4.83, 16.297], [-6.774, 0.499, 17.776], [-4.094, 3.409, 17.795], [-12.104, 0.519, 17.697], [-9.389, 3.304, 17.831], [-1.458, 0.512, 17.501], [-14.775, 3.354, 17.696], [-6.79, 3.427, 17.773], [-4.078, 0.38, 17.643], [-12.205, 3.534, 17.935], [-9.501, 0.685, 17.772], [-1.476, 3.208, 17.783], [-14.848, 0.493, 17.322], [-8.061, 1.936, 19.365], [-5.399, 4.789, 19.318], [-13.492, 1.919, 19.237], [-10.733, 4.827, 19.332], [-2.772, 1.814, 19.266], [-0.145, 4.777, 19.108], [-5.427, 1.938, 19.402], [-2.699, 4.88, 19.422], [-10.918, 2.013, 19.476], [-8.178, 4.886, 19.448], [-0.015, 1.684, 19.257], [-13.708, 5.086, 19.388], [-8.016, 2.09, 21.755], [-5.322, 4.658, 21.722], [-13.186, 1.777, 21.62], [-10.74, 5.075, 21.692], [-2.663, 2.096, 21.697], [0.109, 5.036, 21.499]]}, "structure_relaxed_in_r2scan": {"lattice_angstrom": [[0.0, 5.671, 0.0], [-16.039, 0.0, 0.0], [0.687, 2.73, 39.148]], "species": ["As", "As", "As", "As", "As", "As", "Cu", "Cu", "Cu", "Cu", "Cu", "Cu", "Cu", "Cu", "Cu", "Cu", "Cu", "Cu", "As", "As", "As", "As", "Cu", "As", "As", "Cu", "Cu", "Ga", "As", "As", "Ga", "Ga", "Ga", "As", "As", "As", "As", "Ga", "As", "Ga", "As", "Ga", "Ga", "Ga", "Ga", "Ga", "Ga", "As", "As", "As", "As", "Ga", "As", "Ga", "As", "Ga", "As", "Ga", "As", "Ga", "As", "Ga", "As", "Ga", "As", "Ga", "As", "Ga", "As", "Ga", "As", "Ga", "As", "Ga", "As", "Ga", "As", "Ga", "As", "Ga", "As", "Ga", "As", "Ga", "As", "Ga", "As", "Ga", "As", "Ga", "As", "Ga", "As", "Ga", "As", "Ga", "As", "Ga", "As", "Ga", "As", "Ga", "As", "Ga", "As", "Ga", "As", "As", "As", "As", "As", "Ga", "Ga", "Ga", "Ga", "Ga", "Ga", "As", "Ga", "Ga", "As", "As", "As", "Ga", "Ga", "As", "Ga", "Ga", "As", "As", "As", "Cu", "As", "As", "As", "As", "Cu", "Cu", "Cu", "Cu", "Cu", "As", "Cu", "Cu", "Cu", "As", "As", "Cu", "As", "As", "As", "Cu", "Cu", "Cu", "Cu", "Cu", "Cu", "Cu", "Cu", "Cu", "Cu", "Cu", "Cu", "As", "As", "As", "As", "As", "As", "Cu", "Cu", "Cu", "Cu", "Cu", "Cu", "Cu", "Cu", "Cu", "Cu", "Cu", "Cu"], "cartesian_positions_angstrom": [[-6.013, 4.91, -17.371], [-11.262, 4.843, -17.335], [-0.838, 4.834, -17.516], [-8.653, 2.068, -17.326], [-3.432, 2.029, -17.354], [-14.017, 2.144, -17.341], [-12.691, 0.605, -15.965], [-15.398, 0.538, -16.147], [-7.352, 3.497, -15.815], [-1.912, 0.801, -15.956], [-4.663, 3.498, -15.83], [-10.09, 0.819, -15.853], [-12.701, 3.546, -15.593], [-7.37, 0.623, -15.724], [-4.664, 0.599, -15.721], [-15.421, 3.539, -15.784], [-1.965, 3.357, -15.801], [-10.054, 3.372, -15.662], [-6.0, 2.062, -14.433], [-14.166, 5.085, -14.36], [-8.701, 4.899, -14.341], [-3.287, 4.879, -14.384], [-14.122, 1.88, -14.217], [-11.444, 1.968, -14.115], [-0.643, 1.964, -14.193], [-11.199, 5.171, -14.095], [-0.762, 5.135, -14.195], [-6.003, 2.815, -12.122], [-3.869, 4.096, -12.078], [-8.141, 4.084, -12.044], [-14.019, 2.977, -11.999], [-1.748, 2.792, -11.98], [-10.286, 2.825, -11.887], [-16.022, 4.436, -11.994], [-12.037, 4.453, -11.961], [-6.002, 1.363, -10.128], [-1.978, 1.39, -10.003], [-3.96, 5.636, -10.114], [-14.022, 1.497, -10.001], [-8.042, 5.636, -10.099], [-10.032, 1.374, -9.967], [-12.062, 5.717, -9.926], [-15.988, 5.732, -9.954], [-6.007, 2.79, -8.07], [-2.014, 2.85, -8.019], [-10.005, 2.855, -8.008], [-14.035, 2.858, -7.989], [-4.023, 4.254, -8.062], [-7.992, 4.252, -8.053], [-12.029, 4.248, -7.984], [0.002, 4.256, -8.003], [-12.029, 0.0, -6.015], [-14.034, 1.418, -6.015], [-8.019, 0.0, -6.015], [-10.024, 1.418, -6.015], [-4.01, 0.0, -6.015], [-6.015, 1.418, -6.015], [0.0, 0.0, -6.015], [-2.005, 1.418, -6.015], [-10.024, 2.835, -4.01], [-12.029, 4.253, -4.01], [-6.015, 2.835, -4.01], [-8.019, 4.253, -4.01], [-2.005, 2.835, -4.01], [-4.01, 4.253, -4.01], [-14.034, 2.835, -4.01], [0.0, 4.253, -4.01], [-8.019, 0.0, -2.005], [-10.024, 1.418, -2.005], [-4.01, 0.0, -2.005], [-6.015, 1.418, -2.005], [0.0, 0.0, -2.005], [-2.005, 1.418, -2.005], [-12.029, 0.0, -2.005], [-14.034, 1.418, -2.005], [-6.015, 2.835, 0.0], [-8.019, 4.253, 0.0], [-2.005, 2.835, 0.0], [-4.01, 4.253, 0.0], [-14.034, 2.835, 0.0], [0.0, 4.253, 0.0], [-10.024, 2.835, 0.0], [-12.029, 4.253, 0.0], [-4.01, 0.0, 2.005], [-6.015, 1.418, 2.005], [0.0, 0.0, 2.005], [-2.005, 1.418, 2.005], [-12.029, 0.0, 2.005], [-14.034, 1.418, 2.005], [-8.019, 0.0, 2.005], [-10.024, 1.418, 2.005], [-2.005, 2.835, 4.01], [-4.01, 4.253, 4.01], [-14.034, 2.835, 4.01], [0.0, 4.253, 4.01], [-10.024, 2.835, 4.01], [-12.029, 4.253, 4.01], [-6.015, 2.835, 4.01], [-8.019, 4.253, 4.01], [0.0, 0.0, 6.015], [-2.005, 1.418, 6.015], [-12.029, 0.0, 6.015], [-14.034, 1.418, 6.015], [-8.019, 0.0, 6.015], [-10.024, 1.418, 6.015], [-4.01, 0.0, 6.015], [-6.015, 1.418, 6.015], [-4.022, 4.261, 8.023], [-16.035, 4.269, 8.03], [-12.033, 4.26, 8.021], [-8.02, 4.255, 8.02], [-2.01, 2.869, 7.99], [-14.031, 2.842, 8.014], [-6.025, 2.831, 8.024], [-10.026, 2.838, 8.026], [-16.04, 5.716, 10.035], [-4.033, 5.673, 10.044], [-2.025, 1.429, 9.964], [-12.022, 5.666, 10.045], [-8.039, 5.637, 10.061], [-14.029, 1.452, 10.028], [-10.027, 1.408, 10.02], [-6.032, 1.412, 10.028], [-2.048, 2.885, 11.911], [-14.025, 2.958, 11.998], [-16.054, 4.365, 12.104], [-6.021, 2.862, 12.028], [-10.074, 2.779, 12.061], [-4.041, 4.348, 12.108], [-8.064, 4.206, 12.058], [-11.998, 4.3, 12.07], [-15.979, 0.438, 13.774], [-13.846, 1.414, 13.866], [-6.217, 1.239, 13.912], [-2.094, 1.523, 13.935], [-10.041, 1.12, 13.951], [-8.092, 5.438, 14.035], [-4.097, 5.87, 13.977], [-1.91, 4.688, 13.772], [-12.064, 5.523, 14.074], [-6.994, 3.288, 14.968], [-15.721, 2.01, 15.632], [-3.077, 2.067, 15.991], [-13.168, 2.223, 16.045], [-10.68, 4.639, 16.132], [-13.269, 4.717, 16.042], [-10.703, 2.084, 16.142], [-0.263, 4.438, 15.886], [-2.745, 4.591, 16.035], [-5.515, 1.914, 16.317], [-8.172, 4.829, 16.326], [-6.755, 0.475, 17.754], [-4.072, 3.412, 17.785], [-12.102, 0.485, 17.681], [-9.4, 3.297, 17.846], [-1.4, 0.542, 17.425], [-14.768, 3.408, 17.71], [-6.778, 3.438, 17.776], [-4.03, 0.34, 17.612], [-12.194, 3.56, 17.959], [-9.497, 0.705, 17.757], [-1.453, 3.214, 17.772], [-14.818, 0.47, 17.315], [-8.018, 1.924, 19.331], [-5.387, 4.796, 19.298], [-13.477, 1.917, 19.204], [-10.686, 4.844, 19.333], [-2.77, 1.793, 19.222], [-0.151, 4.79, 19.104], [-5.404, 1.91, 19.365], [-2.679, 4.883, 19.42], [-10.934, 1.975, 19.444], [-8.166, 4.899, 19.429], [0.012, 1.679, 19.21], [-13.738, 5.12, 19.44], [-8.039, 2.036, 21.737], [-5.32, 4.662, 21.712], [-13.183, 1.712, 21.586], [-10.794, 5.06, 21.694], [-2.662, 2.046, 21.67], [0.166, 5.024, 21.481]]}}], "notes_on_the_results": {"notes": ["the calculated gap is 0.2 to 0.4 eV narrower than the measured one"]}, "run_times": ["structure search with the learned potential PET-MAD, 6 runs (98 to 218 atoms): 439 to 2,163 s each on 16 vCPUs (AMD EPYC, Intel Xeon).", "r²SCAN relaxation in our DFT code (98 atoms): 260 s on 16 vCPUs (AMD EPYC).", "r²SCAN single point in our DFT code (98 atoms): 608 s on 16 vCPUs (AMD EPYC).", "r²SCAN relaxation in our DFT code, 3 runs (181 to 218 atoms): 216 to 303 s each on 60 vCPUs (AMD EPYC).", "r²SCAN single point in our DFT code, 3 runs (181 to 218 atoms): 257 to 301 s each on 60 vCPUs (AMD EPYC)."]}